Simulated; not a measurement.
{"series": "The ions of WX (X doubly bound), in the gas", "what_changes": "the ligand X", "about": "These values are gathered from the members' own records, and the series may have further members that aren't given here. A pair of members is compared in the methods that have both. The methods disagree on it if two put it in opposite orders, each by more than any stated margin, and it's otherwise too close to tell if one is within that margin. Signs are counted likewise. A percentage is null where the mean size is within the margin. Agreement between methods doesn't show that they're right.", "quantities": [{"quantity": "the vertical ionisation energy, in eV", "methods_and_checks": ["Single points in PySCF, in a triple-zeta basis with diffuse functions (quadruple zeta for CCSD(T)), on ωB97X-D3(BJ) structures, with a shared spin–orbit shift and, unless the value is vertical, zero-point energy. A member may never have been made. The check that follows covers only the members that are marked as within it. On 24 measured vertical ionisation energies of transition metals' compounds (d⁰ and d¹⁰ halides and oxides, metallocenes and two carbonyls), ωB97M-V is off by a mean of 0.22 eV (2.3%), which passes the limit of 5% that was set beforehand, as do its trends."], "members": [{"member": "WO (X = O)", "note": "The methods disagree on the spin of WO: the singlet is lower in r²SCAN-D4, by up to 0.03 eV. The relaxed WO is taken as the triplet in every method.", "ωB97M-V": 8.09, "PBE0-D3(BJ)": 7.76, "r²SCAN-D4": 7.59, "B2GP-PLYP-D3(BJ)": 7.89, "CCSD(T)": 7.95}, {"member": "WS (X = S)", "note": "The methods disagree on the spin of WS: the quintet is lower in PBE0-D3(BJ) and r²SCAN-D4, by up to 0.31 eV. The relaxed WS is taken as the triplet in every method. The methods disagree on the spin of WS: the singlet is lower in r²SCAN-D4, by up to 0.03 eV. The relaxed WS is taken as the triplet in every method. Its own record has more doubts.", "ωB97M-V": 7.65, "PBE0-D3(BJ)": 7.3, "r²SCAN-D4": 7.15, "B2GP-PLYP-D3(BJ)": 7.54, "CCSD(T)": 7.54}, {"member": "W(NtBu) (X = NtBu, tert-butylimido)", "note": "In the reference determinant of B2GP-PLYP-D3(BJ), W(NtBu) is a mixture of spins (⟨S²⟩ is 2.31, against 2.00 for a pure triplet), which makes B2GP-PLYP-D3(BJ) less sure.", "ωB97M-V": 6.76, "PBE0-D3(BJ)": 6.37, "r²SCAN-D4": 6.24, "B2GP-PLYP-D3(BJ)": 6.65, "CCSD(T)": 6.71}], "agreement": {"margin": 0.05, "all methods": {"on_each_member's_sign": {"agree": 3, "disagree": 0}, "on_each_pair's_order": {"agree": 3, "disagree": 0}}, "PBE0-D3(BJ) against ωB97M-V": {"on_each_member's_sign": {"agree": 3, "disagree": 0}, "on_each_pair's_order": {"agree": 3, "disagree": 0}, "mean_difference": -0.357, "mean_absolute_difference_as_percent_of_the_mean_size": 4.8, "mean_absolute_difference_in_changes_between_members_as_percent_of_their_mean_size": 4.5}, "r²SCAN-D4 against ωB97M-V": {"on_each_member's_sign": {"agree": 3, "disagree": 0}, "on_each_pair's_order": {"agree": 3, "disagree": 0}, "mean_difference": -0.507, "mean_absolute_difference_as_percent_of_the_mean_size": 6.8, "mean_absolute_difference_in_changes_between_members_as_percent_of_their_mean_size": 1.5}, "B2GP-PLYP-D3(BJ) against ωB97M-V": {"on_each_member's_sign": {"agree": 3, "disagree": 0}, "on_each_pair's_order": {"agree": 3, "disagree": 0}, "mean_difference": -0.14, "mean_absolute_difference_as_percent_of_the_mean_size": 1.9, "mean_absolute_difference_in_changes_between_members_as_percent_of_their_mean_size": 6.8}, "CCSD(T) against ωB97M-V": {"on_each_member's_sign": {"agree": 3, "disagree": 0}, "on_each_pair's_order": {"agree": 3, "disagree": 0}, "mean_difference": -0.1, "mean_absolute_difference_as_percent_of_the_mean_size": 1.3, "mean_absolute_difference_in_changes_between_members_as_percent_of_their_mean_size": 6.8}}}, {"quantity": "the adiabatic ionisation energy, in eV", "methods_and_checks": ["Single points in PySCF, in a triple-zeta basis with diffuse functions (quadruple zeta for CCSD(T)), on ωB97X-D3(BJ) structures, with a shared spin–orbit shift and, unless the value is vertical, zero-point energy. A member may never have been made. Each ion has the lowest form that any start reached. Other isomers weren't searched for, and may lie lower. The check that follows covers only the members that are marked as within it. On 23 measured adiabatic ionisation energies of transition metals' compounds (small oxides, carbonyls, Cp compounds and three monofluorides), ωB97M-V is off by a mean of 0.22 eV (2.9%), which passes the limit of 5% that was set beforehand, as do its trends."], "members": [{"member": "WO (X = O)", "note": "The methods disagree on the spin of WO: the singlet is lower in r²SCAN-D4, by up to 0.03 eV. The relaxed WO is taken as the triplet in every method.", "ωB97M-V": 8.07, "PBE0-D3(BJ)": 7.74, "r²SCAN-D4": 7.58, "B2GP-PLYP-D3(BJ)": 7.88, "CCSD(T)": 7.96}, {"member": "WS (X = S)", "note": "The methods disagree on the spin of WS: the quintet is lower in PBE0-D3(BJ) and r²SCAN-D4, by up to 0.31 eV. The relaxed WS is taken as the triplet in every method. The methods disagree on the spin of WS: the singlet is lower in r²SCAN-D4, by up to 0.03 eV. The relaxed WS is taken as the triplet in every method. Its own record has more doubts.", "ωB97M-V": 7.64, "PBE0-D3(BJ)": 7.3, "r²SCAN-D4": 7.15, "B2GP-PLYP-D3(BJ)": 7.52, "CCSD(T)": 7.55}, {"member": "W(NtBu) (X = NtBu, tert-butylimido)", "note": "In the reference determinant of B2GP-PLYP-D3(BJ), W(NtBu) is a mixture of spins (⟨S²⟩ is 2.31, against 2.00 for a pure triplet), which makes B2GP-PLYP-D3(BJ) less sure.", "ωB97M-V": 6.73, "PBE0-D3(BJ)": 6.36, "r²SCAN-D4": 6.22, "B2GP-PLYP-D3(BJ)": 6.61, "CCSD(T)": 6.69}], "agreement": {"margin": 0.05, "all methods": {"on_each_member's_sign": {"agree": 3, "disagree": 0}, "on_each_pair's_order": {"agree": 3, "disagree": 0}}, "PBE0-D3(BJ) against ωB97M-V": {"on_each_member's_sign": {"agree": 3, "disagree": 0}, "on_each_pair's_order": {"agree": 3, "disagree": 0}, "mean_difference": -0.347, "mean_absolute_difference_as_percent_of_the_mean_size": 4.6, "mean_absolute_difference_in_changes_between_members_as_percent_of_their_mean_size": 3.0}, "r²SCAN-D4 against ωB97M-V": {"on_each_member's_sign": {"agree": 3, "disagree": 0}, "on_each_pair's_order": {"agree": 3, "disagree": 0}, "mean_difference": -0.497, "mean_absolute_difference_as_percent_of_the_mean_size": 6.6, "mean_absolute_difference_in_changes_between_members_as_percent_of_their_mean_size": 1.5}, "B2GP-PLYP-D3(BJ) against ωB97M-V": {"on_each_member's_sign": {"agree": 3, "disagree": 0}, "on_each_pair's_order": {"agree": 3, "disagree": 0}, "mean_difference": -0.143, "mean_absolute_difference_as_percent_of_the_mean_size": 1.9, "mean_absolute_difference_in_changes_between_members_as_percent_of_their_mean_size": 5.2}, "CCSD(T) against ωB97M-V": {"on_each_member's_sign": {"agree": 3, "disagree": 0}, "on_each_pair's_order": {"agree": 3, "disagree": 0}, "mean_difference": -0.08, "mean_absolute_difference_as_percent_of_the_mean_size": 1.1, "mean_absolute_difference_in_changes_between_members_as_percent_of_their_mean_size": 5.2}}}, {"quantity": "the adiabatic electron affinity, in eV", "methods_and_checks": ["Single points in PySCF, in a triple-zeta basis with diffuse functions (quadruple zeta for CCSD(T)), on ωB97X-D3(BJ) structures, with a shared spin–orbit shift and, unless the value is vertical, zero-point energy. A member may never have been made. Each ion has the lowest form that any start reached. Other isomers weren't searched for, and may lie lower. The check that follows covers only the members that are marked as within it. On 36 measured adiabatic electron affinities of transition metals' compounds (mostly oxides and carbonyls, with only two halides), ωB97M-V is off by a mean of 0.20 eV (9.8%), which passes the limit of 12% that was set beforehand, as do its trends."], "members": [{"member": "WO (X = O)", "note": "It's within the check. The methods disagree on the spin of WO: the singlet is lower in r²SCAN-D4, by up to 0.03 eV. The relaxed WO is taken as the triplet in every method. The spin–orbit shift, which is only rough for a transition metal's ions, is 0.10 eV for this value.", "ωB97M-V": 0.99, "PBE0-D3(BJ)": 1.05, "r²SCAN-D4": 1.16, "B2GP-PLYP-D3(BJ)": 0.84, "CCSD(T)": 0.93}, {"member": "WS (X = S)", "note": "The methods disagree on the spin of WS: the quintet is lower in PBE0-D3(BJ) and r²SCAN-D4, by up to 0.31 eV. The relaxed WS is taken as the triplet in every method. The methods disagree on the spin of WS: the singlet is lower in r²SCAN-D4, by up to 0.03 eV. The relaxed WS is taken as the triplet in every method. Its own record has more doubts.", "ωB97M-V": 1.6, "PBE0-D3(BJ)": 1.63, "r²SCAN-D4": 1.72, "B2GP-PLYP-D3(BJ)": 1.39, "CCSD(T)": 1.52}, {"member": "W(NtBu) (X = NtBu, tert-butylimido)", "note": "In the reference determinant of B2GP-PLYP-D3(BJ), W(NtBu) is a mixture of spins (⟨S²⟩ is 2.31, against 2.00 for a pure triplet), which makes B2GP-PLYP-D3(BJ) less sure.", "ωB97M-V": 0.58, "PBE0-D3(BJ)": 0.6, "r²SCAN-D4": 0.72, "B2GP-PLYP-D3(BJ)": 0.45, "CCSD(T)": 0.58}], "agreement": {"margin": 0.05, "all methods": {"on_each_member's_sign": {"agree": 3, "disagree": 0}, "on_each_pair's_order": {"agree": 3, "disagree": 0}}, "PBE0-D3(BJ) against ωB97M-V": {"on_each_member's_sign": {"agree": 3, "disagree": 0}, "on_each_pair's_order": {"agree": 3, "disagree": 0}, "mean_difference": 0.0367, "mean_absolute_difference_as_percent_of_the_mean_size": 3.5, "mean_absolute_difference_in_changes_between_members_as_percent_of_their_mean_size": 3.9}, "r²SCAN-D4 against ωB97M-V": {"on_each_member's_sign": {"agree": 3, "disagree": 0}, "on_each_pair's_order": {"agree": 3, "disagree": 0}, "mean_difference": 0.143, "mean_absolute_difference_as_percent_of_the_mean_size": 13.6, "mean_absolute_difference_in_changes_between_members_as_percent_of_their_mean_size": 4.9}, "B2GP-PLYP-D3(BJ) against ωB97M-V": {"on_each_member's_sign": {"agree": 3, "disagree": 0}, "on_each_pair's_order": {"agree": 3, "disagree": 0}, "mean_difference": -0.163, "mean_absolute_difference_as_percent_of_the_mean_size": 15.5, "mean_absolute_difference_in_changes_between_members_as_percent_of_their_mean_size": 7.8}, "CCSD(T) against ωB97M-V": {"on_each_member's_sign": {"agree": 3, "disagree": 0}, "on_each_pair's_order": {"agree": 3, "disagree": 0}, "mean_difference": -0.0467, "mean_absolute_difference_as_percent_of_the_mean_size": 4.4, "mean_absolute_difference_in_changes_between_members_as_percent_of_their_mean_size": 7.8}}}, {"quantity": "the peak of the total cross section for ionisation by electrons, in Å²", "methods_and_checks": ["The binary-encounter-Bethe (BEB) model, on PySCF's Hartree–Fock orbitals with its threshold moved to DFT's ionisation energy, or on G₀W₀'s levels from ωB97X-D3(BJ). Both have core potentials beyond Ne. On 1 measured peak cross section of a transition metal's compound, BEB on Hartree–Fock's levels is off by 0.30 Å² (2.0%), but that is too few to judge."], "members": [{"member": "WO (X = O)", "note": "The methods disagree on the spin of WO: the singlet is lower in r²SCAN-D4, by up to 0.03 eV. The relaxed WO is taken as the triplet in every method.", "BEB on Hartree–Fock's levels": 6.37, "BEB on G₀W₀'s levels": 7.66}, {"member": "WS (X = S)", "note": "The methods disagree on the spin of WS: the quintet is lower in PBE0-D3(BJ) and r²SCAN-D4, by up to 0.31 eV. The relaxed WS is taken as the triplet in every method. The methods disagree on the spin of WS: the singlet is lower in r²SCAN-D4, by up to 0.03 eV. The relaxed WS is taken as the triplet in every method. Its own record has more doubts.", "BEB on Hartree–Fock's levels": 9.01, "BEB on G₀W₀'s levels": 11.1}, {"member": "W(NtBu) (X = NtBu, tert-butylimido)", "note": "In the reference determinant of B2GP-PLYP-D3(BJ), W(NtBu) is a mixture of spins (⟨S²⟩ is 2.31, against 2.00 for a pure triplet), which makes B2GP-PLYP-D3(BJ) less sure.", "BEB on Hartree–Fock's levels": 17.7, "BEB on G₀W₀'s levels": 21.2}], "agreement": {"BEB on G₀W₀'s levels against BEB on Hartree–Fock's levels": {"on_each_member's_sign": {"agree": 3, "disagree": 0}, "on_each_pair's_order": {"agree": 3, "disagree": 0}, "mean_difference": 2.29, "mean_absolute_difference_as_percent_of_the_mean_size": 20.8, "mean_absolute_difference_in_changes_between_members_as_percent_of_their_mean_size": 19.5}}}, {"quantity": "the mean static electronic polarisability, in Å³", "methods_and_checks": ["ωB97M-V without its VV10 term, in PySCF, with all electrons in x2c-TZVPPall and diffuse functions. The polarisability is the electronic part alone, from the dipole in small static fields. The check that follows covers only the members that are marked as within it. On 16 measured polarisabilities (of hydrides, halides, three metallocenes and OsO4), ωB97M-V is off by a mean of 0.31 Å³ (3.6%), which passes the limit of 6% that was set beforehand, as do its trends."], "members": [{"member": "WO (X = O)", "note": "The methods disagree on the spin of WO: the singlet is lower in r²SCAN-D4, by up to 0.03 eV. The relaxed WO is taken as the triplet in every method.", "ωB97M-V": 9.79}, {"member": "WS (X = S)", "note": "The methods disagree on the spin of WS: the quintet is lower in PBE0-D3(BJ) and r²SCAN-D4, by up to 0.31 eV. The relaxed WS is taken as the triplet in every method. The methods disagree on the spin of WS: the singlet is lower in r²SCAN-D4, by up to 0.03 eV. The relaxed WS is taken as the triplet in every method. Its own record has more doubts.", "ωB97M-V": 13.8}, {"member": "W(NtBu) (X = NtBu, tert-butylimido)", "note": "In the reference determinant of B2GP-PLYP-D3(BJ), W(NtBu) is a mixture of spins (⟨S²⟩ is 2.31, against 2.00 for a pure triplet), which makes B2GP-PLYP-D3(BJ) less sure.", "ωB97M-V": 20.0}]}]}